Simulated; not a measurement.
{"formula": "Rb2(C6HO4Cl2)2(C6H2O4Cl2)·6H2O", "space_group": "P-1", "property": "effective masses", "method": {"name": "r²SCAN+rVV10 without spin–orbit coupling or phonons, as the bare bands' conductivity masses, averaged over each edge's carriers at 300 K", "program": "The DFT code and BoltzTraP2 26.3.1"}, "notes": ["A carrier's mass is the harmonic mean over directions.", "The distance to the next band is the least at one k-point, among the states within 0.1 eV of the edge.", "Values are capped at 50 mₑ. A heavier mass is only rough, and the interpolation's noise can make it far too light.", "The remaining notes are on the crystal's structure and ground state.", "The gap in r²SCAN+rVV10 is typically 20 to 30% too narrow, by our tests."], "caution": "Some of these results are doubtful; see the notes after them.", "values": {"electron_mass_mₑ": 9.6, "electron_masses_by_direction_mₑ": {"along c": 3.3, "normal to the ac plane": "over 50", "at 7° from a": "over 50"}, "electron_density_of_states_mass_mₑ": 12, "effective_density_of_conduction_states_at_300_K_per_cm3": 1e+21, "conduction_bottom_at": "Γ", "distance_to_the_next_conduction_band_eV": 0.07, "hole_mass_mₑ": 3.7, "hole_masses_by_direction_mₑ": {"at 19° from the normal to the ab plane": 1.7, "at 19° from [110]": 4.6, "at 3° from [1−10]": "over 50"}, "hole_density_of_states_mass_mₑ": 5.8, "effective_density_of_valence_states_at_300_K_per_cm3": 3.5e+20, "valence_top_at": "Γ", "distance_to_the_next_valence_band_eV": 0.04}, "structure": {"cell": {"a": 9.085, "b": 9.1, "c": 9.418, "alpha": 93.26, "beta": 97.67, "gamma": 117.9}, "sites": [["Rb", "2i", 0.1701, 0.2611, 0.0512], ["H", "2i", -0.0067, 0.3363, 0.5475], ["H", "2i", 0.0455, 0.9397, 0.7001], ["H", "2i", 0.0871, 0.2219, 0.4119], ["H", "2i", 0.162, 0.4857, 0.5195], ["H", "2i", 0.144, 0.0445, 0.3989], ["H", "2i", 0.2314, 0.4001, 0.7164], ["H", "2i", 0.3674, 0.5553, 0.8281], ["H", "2i", 0.433, 0.3697, 0.804], ["C", "2i", 0.3122, 0.7909, 0.1621], ["C", "2i", 0.312, 0.9444, 0.1365], ["C", "2i", 0.3334, 0.9862, 0.4679], ["C", "2i", 0.3564, 0.8362, 0.4933], ["C", "2i", 0.3688, 0.9141, 0.8174], ["C", "2i", 0.3713, 0.0689, 0.804], ["C", "2i", 0.4578, 0.7773, 0.1804], ["C", "2i", 0.4743, 0.1406, 0.4757], ["C", "2i", 0.4843, 0.1021, 0.1468], ["O", "2i", 0.0765, 0.1343, 0.3374], ["O", "2i", 0.1125, 0.3716, 0.5447], ["O", "2i", 0.1769, 0.952, 0.4414], ["O", "2i", 0.1826, 0.9565, 0.1061], ["O", "2i", 0.2282, 0.6986, 0.4847], ["O", "2i", 0.2446, 0.0901, 0.7807], ["O", "2i", 0.3087, 0.432, 0.8102], ["O", "2i", 0.4521, 0.6328, 0.1877], ["O", "2i", 0.4818, 0.2336, 0.1216], ["Cl", "2i", 0.1192, 0.6162, 0.1529], ["Cl", "2i", 0.1755, 0.7351, 0.7981], ["Cl", "2i", 0.4555, 0.3169, 0.4522]], "relaxed_in": "r²SCAN+rVV10", "starting_structure": "a measured one from the Crystallography Open Database"}, "ground_state": {"method": "r²SCAN+rVV10", "program": "dft", "energy_above_hull_meV_per_atom": 216, "magnetic_order": "none"}, "notes_on_the_results": {"notes": ["Electrons, whose edge lies at Γ: 3.34 mₑ along c, 130 normal to the ac plane and 260 at 7° from a, with a harmonic mean of 9.64. Their density-of-states mass, with all bands and valleys, is 11.9 mₑ. At the edge's own wavevector, the next band lies 0.23 eV higher. Among the states within 0.1 eV of the edge, that vertical distance falls to about 0.07 eV.", "Holes, whose edge lies at Γ: 1.71 mₑ at 19° from the normal to the ab plane, 4.56 at 19° from [110] and 370 at 3° from [1−10], with a harmonic mean of 3.71. Their density-of-states mass, with all bands and valleys, is 5.80 mₑ. At the edge's own wavevector, the next band lies 0.16 eV lower. Among the states within 0.1 eV of the edge, that vertical distance falls to about 0.04 eV.", "The remaining notes are on the crystal's structure and ground state.", "Its volume ends 7% smaller than in the measured structure from which it began.", "The crystal's strongest bonds, judged by their lengths, formed layers before its relaxation, and now form a three-dimensional network."], "on_the_method": {"known_error": "We have no test on bands as narrow as its electrons' and holes', whose masses depend strongly on the functional, and whose real carriers often hop as small polarons."}}, "run_times": {"this_property": ["r²SCAN+rVV10 single point with band energies, 5 runs (60 atoms, 18 k-points): from 28 s (bands at 51 k-points) to 78 s (bands at 320 k-points) on 16 vCPUs (AMD EPYC), summing to 4.8 min.", "BoltzTraP2, band interpolation and Boltzmann transport (60 atoms, 6 bands, 575 irreducible k-points): 5 s on 4 vCPUs (AMD EPYC).", "Together these used 78 vCPU-minutes."]}}